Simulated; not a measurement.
{"material": "Pm-3m ZrRu(100) on P-6m2 WN(10-10)", "family": "joints between two conductors", "design": {"substrate": "WN", "film": "ZrRu", "fit": 1}, "method": "One abrupt interface between two stoichiometric slabs in vacuum, at 0 K, with the film strained to the substrate. Indices are on the axes of each space group's standard setting. Each crystal was relaxed beforehand in r²SCAN+rVV10 in VASP. The learned potential PET-MAD ranked its faces and endings, and with D3 chose the arrangement, and but for magnetic metals and some other magnets set the film's thinning and inner displacements and each slab's far face, which DFT holds as they are. r²SCAN+rVV10 in our DFT code (PAW, 480 eV, dipole correction) relaxed up to 6 Å on each side of the interface, and the same atoms of each slab alone, for up to three pairs of endings. The values are those of the pair with the highest work of separation less the cost of its two cuts, which is the potential's less what the bare slabs gain in DFT.", "check_against_measurements": {"summary": "The works were compared with published values for 30 pairs. The 6 pairs of solid elements, whose values rest on estimated surface energies, were 0.27 J/m² off (root mean square), but the 24 of a metal on a carbide, nitride or boride, mostly measured as liquid drops and then raised by 28% (the median by which the solid metals' calculated surface energies exceed their liquids' measured surface tensions), were 1.3 J/m² too high on average, and their differences hardly beat predicting none (1.15 against 1.26 J/m²). The work functions of 41 faces, nearly all of elements, were 0.31 eV off, and 0.11 eV too low on average. Works between other compounds, and the distance, are unchecked. About a fifth of the library was added after this comparison: most of its magnets, ordered alloys and semimetals, every crystal of over 24 atoms, and those with Pr, Nd or a noble gas.", "properties": {"work of separation": {"bar": "missed, with an error in a change of 1.18 J/m², against a bar of 0.45 and 1.44 for predicting no change", "least_change_taken_as_resolved": "1.45 J/m²"}, "contact potential": {"bar": "missed, with an error in a change of 0.41 eV, against a bar of 0.30 and 0.82 for predicting no change", "least_change_taken_as_resolved": "0.45 eV"}}}, "warnings": ["Nothing tests how far the two crystals would react in time, or whether this interface could be grown. Other faces, endings or oxygen contents can give very different values."], "substrate": {"formula": "WN", "space_group": "P-6m2", "lattice_lengths_A": [2.845, 2.845, 2.888], "face": "(10-10)", "cells_in_the_ending": 1, "outer_planes_before_relaxing": "N, W at 0.8 Å, N at 2.5 Å", "on_the_relaxed_bare_face": "each element's outermost atom lies at a depth of 0.0 Å for N and 0.7 Å for W", "bare_work_function_eV": 5.08}, "film": {"formula": "ZrRu", "space_group": "Pm-3m", "lattice_lengths_A": [3.254, 3.254, 3.254], "face": "(100)", "cells_in_the_ending": 1, "outer_planes_before_relaxing": "Zr, Ru at 1.6 Å", "on_the_relaxed_bare_face": "each element's outermost atom lies at a depth of 0.0 Å for Zr and 1.5 Å for Ru", "note": "The lattice lengths are the unstrained crystal's, and the bare levels the strained film's.", "bare_work_function_eV": 4.32}, "fit": "4 cells of ZrRu(100) on 5 of WN(10-10), with [001] along [2-423], in 41.1 Å² and 82 atoms; the film is strained by −0.8% and −2.3% in the plane and +0.8% along its normal", "values": {"work_of_separation_J_per_m2": 4.23, "shortest_distance_across_A": 2.11, "contact_potential_eV": -0.76}, "standard_errors": {}, "definitions": {"work_of_separation_J_per_m2": "The energy to part the interface into two relaxed slabs, with the film still strained.", "shortest_distance_across_A": "The shortest distance between an atom of the substrate and one of the film.", "contact_potential_eV": "The film's work function less the substrate's, on the bare faces that join."}, "search": ["the learned potential PET-MAD, with D3's dispersion, relaxed 32 placings of 2 pairs of endings, and has a work of separation of 4.03 J/m² for this one", "WN ends, before relaxing and in one cell of its face, in N, W at 0.8 Å, N at 2.5 Å", "ZrRu ends, before relaxing and in one cell of its face, in Zr, Ru at 1.6 Å"], "other_endings": ["in the same DFT with ZrRu ending in Ru, Zr at 1.6 Å, which ranks 1.36 J/m² behind: contact potential −1.04 eV and work of separation 3.03 J/m², with a bare work function of 4.04 eV for ZrRu and Ru–N nearest across (its joined cell's furthest atom, of N, moved 0.25 Å)"], "bonding": "shortest distance across 2.11 Å (Zr–N, the film's atom first); contacts within 1.17 times their covalent radii and 0.7 Å of both atoms' shortest: Zr–N 17.0 per nm² at 2.11–2.55 Å, Zr–W 2.4 per nm² at 2.81 Å", "structure": {"cell_A": [[-5.69, 2.888, 0.0], [-2.845, -5.776, 0.0], [0.0, 0.0, 38.4]], "symbols": "W N W N W N W N W N W N W N W N W N W N W N W N W N W N W N W N W N W N W N W N W N W N W N W N W N Ru Zr Ru Zr Ru Zr Ru Zr Ru Zr Ru Zr Ru Zr Ru Zr Ru Zr Ru Zr Ru Zr Ru Zr Ru Zr Ru Zr Ru Zr Ru Zr", "substrate_atoms": 50, "positions_from_the_learned_potential_A": [[-5.69, -2.89, 7.33], [-4.27, -1.45, 8.04], [-4.27, -2.89, 9.69], [-2.85, -1.44, 10.54], [-5.69, -2.89, 12.17], [-4.27, -1.44, 12.99], [-4.27, -2.89, 14.63], [-2.86, -1.42, 15.41], [-5.69, -2.9, 17.08], [-4.31, -1.49, 17.83], [-5.69, -0.0, 7.33], [-4.27, 1.44, 8.04], [-4.27, -0.0, 9.69], [-5.69, -4.33, 10.54], [-5.69, -0.0, 12.17], [-4.27, 1.44, 12.99], [-4.29, 0.0, 14.63], [-2.83, 1.42, 15.43], [-5.69, -0.01, 17.09], [-4.25, 1.42, 17.77], [-2.84, -2.89, 7.33], [-1.42, -1.45, 8.04], [-1.42, -2.89, 9.69], [-5.69, 1.45, 10.54], [-2.84, -2.89, 12.17], [-1.42, -1.44, 12.99], [-1.43, -2.88, 14.63], [-5.69, 1.46, 15.43], [-2.85, -2.9, 17.02], [-1.45, -1.44, 17.84], [-2.84, -0.0, 7.33], [-4.27, -4.33, 8.04], [-1.42, -0.0, 9.69], [-2.85, -4.33, 10.54], [-2.84, 0.0, 12.17], [-4.27, -4.33, 12.99], [-1.42, -0.0, 14.63], [-2.84, -4.34, 15.42], [-2.83, -0.01, 17.09], [-4.18, -4.38, 17.91], [-5.69, 2.89, 7.33], [-7.11, -1.45, 8.04], [-7.11, -2.89, 9.69], [-5.69, -1.44, 10.54], [-8.53, -2.89, 12.17], [-7.11, -1.44, 12.99], [-7.1, -2.89, 14.63], [-5.7, -1.44, 15.43], [-8.52, -2.89, 17.1], [-7.08, -1.41, 17.93], [-7.67, -2.49, 31.07], [-4.11, 1.13, 29.79], [-7.67, -2.48, 28.04], [-4.11, 1.13, 26.47], [-7.67, -2.48, 24.81], [-4.11, 1.15, 23.19], [-7.68, -2.5, 21.55], [-4.07, 1.26, 19.87], [-4.83, -3.93, 31.07], [-1.27, -0.32, 29.79], [-4.83, -3.93, 28.04], [-1.27, -0.31, 26.47], [-4.83, -3.93, 24.81], [-1.29, -0.34, 23.16], [-4.83, -3.92, 21.56], [-1.43, -0.44, 19.81], [-6.25, 0.4, 31.07], [-5.54, -1.76, 29.79], [-6.25, 0.41, 28.04], [-5.54, -1.76, 26.47], [-6.25, 0.4, 24.8], [-5.52, -1.74, 23.17], [-6.24, 0.39, 21.51], [-5.41, -1.65, 19.81], [-3.4, -1.04, 31.07], [-2.69, -3.21, 29.79], [-3.4, -1.04, 28.04], [-2.69, -3.2, 26.47], [-3.4, -1.04, 24.81], [-2.7, -3.22, 23.16], [-3.39, -1.05, 21.53], [-2.69, -3.55, 19.8]], "relaxed_positions_A": [[-5.69, -2.89, 7.33], [-4.27, -1.45, 8.04], [-4.27, -2.89, 9.69], [-2.85, -1.44, 10.54], [-5.69, -2.89, 12.17], [-4.27, -1.44, 12.99], [-4.26, -2.91, 14.66], [-2.86, -1.41, 15.41], [-5.7, -2.9, 17.07], [-4.3, -1.54, 17.89], [-5.69, -0.0, 7.33], [-4.27, 1.44, 8.04], [-4.27, -0.0, 9.69], [-5.69, -4.33, 10.54], [-5.69, 0.0, 12.17], [-4.27, 1.44, 12.99], [-4.29, -0.0, 14.64], [-2.83, 1.39, 15.42], [-5.68, -0.02, 17.09], [-4.26, 1.43, 17.78], [-2.84, -2.89, 7.33], [-1.42, -1.45, 8.04], [-1.42, -2.89, 9.69], [-5.69, 1.45, 10.54], [-2.84, -2.89, 12.17], [-1.42, -1.44, 12.99], [-1.43, -2.89, 14.66], [-5.7, 1.47, 15.42], [-2.85, -2.91, 17.01], [-1.47, -1.43, 17.9], [-2.84, -0.0, 7.33], [-4.27, -4.33, 8.04], [-1.42, -0.0, 9.69], [-2.85, -4.33, 10.54], [-2.84, 0.0, 12.17], [-4.27, -4.33, 12.99], [-1.42, -0.01, 14.62], [-2.82, -4.39, 15.42], [-2.83, -0.01, 17.11], [-4.17, -4.42, 17.98], [-5.69, 2.89, 7.33], [-7.11, -1.45, 8.04], [-7.11, -2.89, 9.69], [-5.69, -1.44, 10.54], [-8.53, -2.89, 12.17], [-7.11, -1.44, 12.99], [-7.09, -2.91, 14.64], [-5.69, -1.45, 15.42], [-8.54, -2.91, 17.1], [-7.07, -1.37, 17.97], [-7.75, -2.43, 31.05], [-4.19, 1.18, 29.76], [-7.75, -2.43, 28.02], [-4.19, 1.19, 26.45], [-7.75, -2.42, 24.79], [-4.19, 1.2, 23.16], [-7.77, -2.41, 21.53], [-4.17, 1.29, 19.88], [-4.91, -3.87, 31.05], [-1.35, -0.26, 29.76], [-4.91, -3.87, 28.02], [-1.35, -0.26, 26.45], [-4.9, -3.86, 24.79], [-1.36, -0.27, 23.15], [-4.91, -3.83, 21.52], [-1.44, -0.28, 19.81], [-6.33, 0.46, 31.05], [-5.62, -1.71, 29.76], [-6.33, 0.46, 28.02], [-5.62, -1.7, 26.45], [-6.33, 0.47, 24.79], [-5.61, -1.68, 23.14], [-6.33, 0.46, 21.53], [-5.58, -1.58, 19.78], [-3.48, -0.99, 31.05], [-2.77, -3.15, 29.76], [-3.48, -0.98, 28.02], [-2.77, -3.14, 26.45], [-3.48, -0.98, 24.79], [-2.78, -3.15, 23.13], [-3.47, -0.97, 21.52], [-2.79, -3.28, 19.8]], "largest_force_eV_per_A": 0.06}, "run_times": ["structure search with the learned potential PET-MAD and D3 (82 atoms): 97 s on 16 vCPUs (Intel Xeon).", "r²SCAN+rVV10 relaxation of a slab in our DFT code, 5 runs (32 to 82 atoms): 49 to 685 s each on 16 vCPUs (Intel Xeon).", "r²SCAN+rVV10 single point of a slab in our DFT code, 5 runs (32 to 82 atoms): 34 to 313 s each on 16 vCPUs (Intel Xeon)."]}